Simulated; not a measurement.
{"formula": "Sc2Fe3Si", "space_group": "P6_3/mmc", "property": "shifts of the vibrations at Γ with pressure", "method": {"name": "harmonic modes at Γ, from force constants by displacements in r²SCAN, in cells with 2% less and more volume, with the shape and atoms relaxed, in the same magnetic order", "program": "The DFT code, with our own scripts for the modes and their slopes", "known_error": "In our only test on a metal, Sb, the slope was nearly twice the measured one, while in 14 insulators without moments, half of 62 measured slopes, all under 10 cm⁻¹ per GPa, were met within 0.4."}, "notes": ["A Grüneisen parameter is −d ln ν/d ln V, and a slope is that times the frequency over the bulk modulus, both at zero pressure and 0 K.", "In our tests, two codes' Grüneisen parameters differed by up to 0.15 for lines above 170 cm⁻¹, and mostly by up to 0.4 for those from 90 to 150, and none under 90 was compared. For a line near 90 cm⁻¹ that pressure softens fast, they were −5.9 and −4.4.", "In our tests on 20 non-magnetic metals in r²SCAN, 1.5 times the k-points along each axis changed the highest line's Grüneisen parameter by 3% or less in 18, and by 10 and 14% in the other two.", "The k-points can move a metal's low modes far: in our tests a denser mesh raised one by half in one metal, and made a large imaginary one real in another.", "The remaining notes are on the crystal's structure and ground state.", "r²SCAN can give a metal moments that are too large, or that the real one lacks, and can choose the wrong order."], "caution": "Some of these results are doubtful; see the notes after them.", "values": {"highest_mode_slope_cm-1_per_GPa": 5.9, "highest_mode_gruneisen_parameter": 2.03, "least_gruneisen_parameter_of_modes_from_50_cm-1": 0.57, "modes": [{"frequency_cm-1": 131, "symmetry": "E2g", "allowed_in": "Raman", "gruneisen_parameter": 1.1, "slope_cm-1_per_GPa": 1.1, "kinetic_energy_and_motion": "Fe 99%"}, {"frequency_cm-1": 145, "symmetry": "E2u", "allowed_in": "neither Raman nor infrared", "gruneisen_parameter": 1.2, "slope_cm-1_per_GPa": 1.4, "kinetic_energy_and_motion": "Sc 85%"}, {"frequency_cm-1": 187, "symmetry": "E1u", "allowed_in": "infrared", "gruneisen_parameter": 1.43, "slope_cm-1_per_GPa": 2.1, "kinetic_energy_and_motion": "Sc 55%, Fe 40%"}, {"frequency_cm-1": 187, "symmetry": "B1g", "allowed_in": "neither Raman nor infrared", "gruneisen_parameter": 1.42, "slope_cm-1_per_GPa": 2.1, "kinetic_energy_and_motion": "Sc 83%, Fe 17%"}, {"frequency_cm-1": 209, "symmetry": "A2g", "allowed_in": "neither Raman nor infrared", "gruneisen_parameter": 0.57, "slope_cm-1_per_GPa": 0.9, "kinetic_energy_and_motion": "Fe 100%"}, {"frequency_cm-1": 210, "symmetry": "B1u", "allowed_in": "neither Raman nor infrared", "gruneisen_parameter": 0.57, "slope_cm-1_per_GPa": 1.0, "kinetic_energy_and_motion": "Fe 100%"}, {"frequency_cm-1": 214, "symmetry": "A2u", "allowed_in": "infrared", "gruneisen_parameter": 1.67, "slope_cm-1_per_GPa": 2.9, "kinetic_energy_and_motion": "Sc 68%, Fe 25%"}, {"frequency_cm-1": 216, "symmetry": "B1g", "allowed_in": "neither Raman nor infrared", "gruneisen_parameter": 1.69, "slope_cm-1_per_GPa": 2.9, "kinetic_energy_and_motion": "Fe 83%, Sc 17%"}, {"frequency_cm-1": 227, "symmetry": "E1u", "allowed_in": "infrared", "gruneisen_parameter": 1.48, "slope_cm-1_per_GPa": 2.7, "kinetic_energy_and_motion": "Fe 86%"}, {"frequency_cm-1": 230, "symmetry": "E2g", "allowed_in": "Raman", "gruneisen_parameter": 1.3, "slope_cm-1_per_GPa": 2.4, "kinetic_energy_and_motion": "Fe 75%, Sc 25%"}, {"frequency_cm-1": 231, "symmetry": "E1g", "allowed_in": "Raman", "gruneisen_parameter": 1.31, "slope_cm-1_per_GPa": 2.4, "kinetic_energy_and_motion": "Fe 97%"}, {"frequency_cm-1": 236, "symmetry": "A1g", "allowed_in": "Raman", "gruneisen_parameter": 1.54, "slope_cm-1_per_GPa": 2.9, "kinetic_energy_and_motion": "Sc 94%"}, {"frequency_cm-1": 238, "symmetry": "B2u", "allowed_in": "neither Raman nor infrared", "gruneisen_parameter": 1.49, "slope_cm-1_per_GPa": 2.8, "kinetic_energy_and_motion": "Fe 68%, Si 27%"}, {"frequency_cm-1": 245, "symmetry": "E2u", "allowed_in": "neither Raman nor infrared", "gruneisen_parameter": 1.08, "slope_cm-1_per_GPa": 2.1, "kinetic_energy_and_motion": "Fe 93%"}, {"frequency_cm-1": 246, "symmetry": "B2u", "allowed_in": "neither Raman nor infrared", "gruneisen_parameter": 1.78, "slope_cm-1_per_GPa": 3.5, "kinetic_energy_and_motion": "Sc 94%"}, {"frequency_cm-1": 254, "symmetry": "E2g", "allowed_in": "Raman", "gruneisen_parameter": 1.71, "slope_cm-1_per_GPa": 3.5, "kinetic_energy_and_motion": "Sc 74%, Fe 26%"}, {"frequency_cm-1": 255, "symmetry": "E1g", "allowed_in": "Raman", "gruneisen_parameter": 1.3, "slope_cm-1_per_GPa": 2.6, "kinetic_energy_and_motion": "Sc 97%"}, {"frequency_cm-1": 283, "symmetry": "A1g", "allowed_in": "Raman", "gruneisen_parameter": 2.11, "slope_cm-1_per_GPa": 4.8, "kinetic_energy_and_motion": "Fe 94%"}, {"frequency_cm-1": 285, "symmetry": "E1u", "allowed_in": "infrared", "gruneisen_parameter": 1.78, "slope_cm-1_per_GPa": 4.1, "kinetic_energy_and_motion": "Si 72%, Fe 15%; stretches Fe–Si"}, {"frequency_cm-1": 296, "symmetry": "E2u", "allowed_in": "neither Raman nor infrared", "gruneisen_parameter": 1.86, "slope_cm-1_per_GPa": 4.4, "kinetic_energy_and_motion": "Si 80%; stretches Fe–Si"}, {"frequency_cm-1": 355, "symmetry": "A2u", "allowed_in": "infrared", "gruneisen_parameter": 1.85, "slope_cm-1_per_GPa": 5.2, "kinetic_energy_and_motion": "Si 83%, Fe 17%; stretches Fe–Si"}, {"frequency_cm-1": 363, "symmetry": "B2u", "allowed_in": "neither Raman nor infrared", "gruneisen_parameter": 2.03, "slope_cm-1_per_GPa": 5.9, "kinetic_energy_and_motion": "Si 70%, Fe 30%; stretches Fe–Si"}], "bulk_modulus_GPa": 125, "percent_change_of_axes_for_1_percent_of_volume": {"a": 0.32, "c": 0.36}}, "structure": {"cell": {"a": 4.994, "c": 8.051}, "sites": [["Sc", "4f", "1/3", "2/3", 0.0607], ["Fe", "6h", 0.8297, 0.6594, 0.25], ["Si", "2a", 0, 0, 0]], "relaxed_in": "r²SCAN", "starting_structure": "a calculated one from the Materials Project"}, "ground_state": {"method": "r²SCAN", "program": "dft", "energy_above_hull_meV_per_atom": 0, "magnetic_order": "antiferromagnetic"}, "notes_on_the_results": {"notes": ["If it's really a metal, free electrons largely hide the infrared lines.", "A separate calculation of its harmonic spectrum, by frozen waves, found no imaginary mode at its own wavevectors."]}, "run_times": {"this_property": ["r²SCAN relaxation in a fixed cell, 5 runs (12 atoms, 600 k-points, spin-polarised): from 22 s (1 step) to 44 s (3 steps) on 16 vCPUs (AMD EPYC), summing to 2.5 min.", "r²SCAN finite-difference Γ-point phonons with their ground state, 3 runs (12 atoms, 600 k-points, spin-polarised): 11 to 13 min each on 16 vCPUs (AMD EPYC), summing to 37 min.", "Together these used 10 vCPU-hours."]}}